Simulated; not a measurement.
{"formula": "NaAgS5", "space_group": "P2/c", "property": "relaxed structure and formation energy", "method": {"name": "r²SCAN+rVV10", "program": "dft"}, "notes": ["A learned potential took the relaxation's first steps, and DFT finished it. No distortion of lower symmetry was looked for, except any that an order of spins or orbitals brings, so the crystal may be unstable against one.", "The hull is built from a list of measured and predicted phases of these elements, in the same method. Most of those were relaxed by a learned potential and then loosely by DFT, which in a few left the potential's cell as it was.", "In our tests the cohesive energies of 22 transition metals missed by 0.4 eV per atom on average, and a compound carries its elements' errors in proportion.", "A label such as S1 counts that element's sites, in the structure's order.", "The formation energy is relative to bcc Na, fcc Ag and orthorhombic S₈.", "Our list of phases has no other structure of this formula, so none was compared.", "r²SCAN+rVV10 puts Cu's and Ag's filled d levels too high, so such a compound's gap is typically 0.6 to 1.1 eV too narrow, and can close."], "values": {"formation_energy_eV_per_atom": -0.288, "energy_above_hull_meV_per_atom": 60, "cohesive_energy_eV_per_atom": 3.1, "band_gap_eV": 1.48, "gap_is_direct": false, "least_direct_gap_eV": 1.51, "density_g_per_cm3": 2.98, "volume_Å3_per_atom": 23.18, "magnetic_order": "none", "dimensions_of_bonding": 3, "is_polar": false, "nearest_neighbours_Å": {"S–S": 2.06, "Ag–S": 2.4, "Na–S": 2.78}, "neighbours": {"Na": "6 S (2 at 2.78, 2 at 2.85 and 2 at 2.98 Å) [NaS₆ octahedron, angles 78 to 101°]", "Ag": "6 S (2 at 2.40, 2 at 3.11 and 2 at 3.36 Å, the nearest two 180° apart) [2 more S at 3.47 Å]", "S1": "2 S at 2.06 Å (107° apart) and 2 Ag at 3.11 Å", "S2": "1 S at 2.07 Å, 1 Ag at 2.40 Å (S–S–Ag 102°) and 2 Na at 2.78 and 2.85 Å", "S3": "2 S at 2.06 and 2.07 Å (106° apart), 1 Na at 2.98 Å and 1 Ag at 3.36 Å"}, "shortest_distances_of_other_pairs_Å": {"Na–Ag": 3.8}, "lowest_mixture_of_other_formulas": [{"formula": "Na2S5", "space_group": "Pnma", "share_of_atoms": 0.5, "formation_energy_eV_per_atom": -0.616, "structure_is_from": "the Materials Project"}, {"formula": "AgS2", "space_group": "Pa-3", "share_of_atoms": 0.429, "formation_energy_eV_per_atom": -0.093, "structure_is_by_analogy": true}, {"formula": "S", "share_of_atoms": 0.071}], "energy_above_that_mixture_meV_per_atom": 60}, "structure": {"cell": {"a": 8.542, "b": 4.35, "c": 10.455, "beta": 123.36}, "sites": [["Na", "2e", 0, 0.2079, 0.25], ["Ag", "2b", 0.5, 0.5, 0], ["S", "2f", 0.5, 0.8855, 0.25], ["S", "4g", 0.2077, 0.2818, 0.9385], ["S", "4g", 0.2683, 0.1656, 0.1528]], "relaxed_in": "r²SCAN+rVV10", "before_relaxation": {"source": "a calculated one from the Alexandria database", "space_group": "P2/c", "cell": {"a": 8.736, "b": 4.646, "c": 10.866, "beta": 125.36}, "sites": [["Na", "2e", 0, 0.166, 0.25], ["Ag", "2b", 0.5, 0.5, 0], ["S", "2f", 0.5, 0.9473, 0.25], ["S", "4g", 0.2037, 0.3179, 0.9365], ["S", "4g", 0.2689, 0.2137, 0.148]]}}, "notes_on_the_results": {"notes": ["Through its 6 S, Na shares edges with 2 Na and 2 Ag, and corners with 2 Ag. Through its 6 S, Ag shares edges with 2 Na, and corners with 2 Na and 2 Ag (Ag–S–Ag 115°).", "No moments survive from a start with parallel spins.", "The band gap is indirect, from the zone-boundary point k = (0.5, 0, 0) to Γ. The least direct gap lies at Γ. Here k is in the reciprocal axes of the conventional cell."], "on_the_method": {"known_error": "On compounds with a large volume per atom in our tests, it missed measured formation enthalpies by 0.06 eV per atom and volumes by 1.7% on average. Its competing phases and elements may have used any of our builds. Put on one zero, their energies agreed within 0.13 meV per atom in nine of ten, but about one magnetic run in fifty ended in another state."}}, "run_times": {"relaxation_and_ground_state": ["The learned potential PET-MAD, first guess at the structure, which DFT may not use (14 atoms): 12 s on 4 vCPUs (AMD EPYC).", "r²SCAN+rVV10 single point (14 atoms, 32 k-points, spin-polarised): 16 s on 4 vCPUs (Intel Xeon).", "r²SCAN+rVV10 single point (14 atoms, 120 k-points): 7 s on 16 vCPUs (Intel Xeon).", "r²SCAN+rVV10 relaxation (14 atoms, 32 k-points, 11 steps): 15 s on 16 vCPUs (Intel Xeon).", "r²SCAN+rVV10 single point with band energies (14 atoms, 32 k-points, bands at 72 k-points): 8 s on 16 vCPUs (Intel Xeon).", "r²SCAN+rVV10 single point with band energies, 2 runs (14 atoms, 32 k-points): 14 s (bands at 20 k-points) and 15 s (bands at 10 k-points) on 4 vCPUs (Intel Xeon).", "Together these used 12 vCPU-minutes."]}}